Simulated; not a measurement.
{"formula": "Rb3KPo2", "space_group": "P-4m2", "property": "refractive index and optical absorption", "method": {"name": "r²SCAN+rVV10 by independent particles, moved to HSE06's gap, without excitons, local fields, phonons or spin–orbit coupling", "program": "dft", "known_error": "In our tests on 54 crystals with direct gaps over 1.2 eV, it missed the refractive index measured below the gap by 3% on average, while Abbe numbers were about a quarter too high, and absorption near the edge was often only half the measured."}, "notes": ["If p, d or f levels of Po form a band edge, spin–orbit coupling mixes them, which can brighten a weak or forbidden transition, though not one that parity forbids.", "The onsets share the error of HSE06's gap. We have no test against measurement on compounds of Po or At, and in our tests on 56 of Tl, Pb or Bi, HSE06 without spin–orbit coupling missed the measured gap by 0.5 eV on average, and was usually too wide.", "The remaining notes are on the crystal's structure and ground state.", "Nearly all the compounds of Po from which the hull is built are copies of like elements' compounds, so a missing competing phase is likelier than usual.", "Without spin–orbit coupling, the gap in r²SCAN+rVV10 of a compound of Pb, Bi or Po can be far wider than the real one, as it is in PbTe and Bi₂Te₃.", "With spin–orbit coupling a gap in r²SCAN+rVV10 is usually too narrow, so it needn't be nearer the real one than the gap without."], "caution": "Some of these results are doubtful; see the notes after them.", "structure": {"cell": {"a": 6.06, "c": 8.567}, "sites": [["Rb", "1a", 0, 0, 0], ["Rb", "1b", 0.5, 0.5, 0], ["Rb", "1c", 0.5, 0.5, 0.5], ["K", "1d", 0, 0, 0.5], ["Po", "2g", 0, 0.5, 0.2557]], "relaxed_in": "r²SCAN+rVV10", "starting_structure": "a guess, made by putting other elements into another crystal's structure, with its cell estimated from like compounds, by learned potentials and a fit to DFT's volumes"}, "values": {"refractive_index_at_long_wavelengths": 1.96, "electronic_permittivity": 3.86, "refractive_index_at_589_nm": 2.17, "birefringence_at_long_wavelengths": 0.0, "birefringence_at_589_nm": 0.001, "abbe_number": null, "onset_of_direct_absorption_at_1_per_μm_eV": 2.39, "onset_above_band_gap_eV": 0.21, "onset_of_direct_absorption_at_10_per_μm_eV": 3.09, "direct_absorption_at_589_nm_per_μm": 0, "efficiency_of_an_ideal_solar_cell_0.5_μm_thick_by_direct_absorption_percent": 13.3}, "ground_state": {"method": "r²SCAN+rVV10", "program": "dft", "energy_above_hull_meV_per_atom": 24, "magnetic_order": "none"}, "notes_on_the_results": {"notes": ["Every transition is moved up by 0.40 eV, which makes the least direct gap 2.23 eV, as in HSE06. The band gap in HSE06 is 2.17 eV, and without phonons nothing is absorbed between the two.", "The transition across r²SCAN+rVV10's least direct gap, at Γ, is weak: its Kane energy 2|p|²/m is 0.03 eV, as a mean over polarisations (0.04 across c and 0.00 along c). That is summed over the 2 transitions within about 0.03 eV of the lowest. The first transition at that point whose mean Kane energy is 1 eV or more lies 0.15 eV higher.", "Up to 9 eV, the mean ε₂, smoothed by 0.1 eV, has peaks of 5.2 at 4.1 eV, 6.2 at 5.0 eV and 3.2 at 7.6 eV.", "The mean index rises by 0.2426 from 656 to 486 nm, for an Abbe number of 4.8, which doesn't count, since the crystal absorbs at or near those wavelengths.", "Sunlight (AM1.5G) offers 11.1 mA/cm² above the band gap of 2.17 eV, of which a film 500 nm thick on a mirror, with no reflection at its front, absorbs 7.8 by direct transitions. With only the radiative loss of a perfect absorber with that gap, a film's efficiency would be 13.3%.", "Spin–orbit coupling, which is left out, narrows the least direct gap by 0.61 eV, and may move the onsets by as much. The absorption at 589 nm could then be much stronger. A solar cell's efficiency could be far from this one."]}, "run_times": {"this_property": ["HSE06 single point (6 atoms, 32 k-points): 13 s on 16 vCPUs (Intel Xeon).", "r²SCAN+rVV10 single point with independent-particle optics, 2 runs (6 atoms, 64 k-points): 31 s (1 k-point for the optics, 16 empty bands) and 3.9 min (51 empty bands, k·p interpolation between the k-points) on 4 vCPUs (Intel Xeon).", "Together these used 21 vCPU-minutes."]}}